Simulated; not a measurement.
{"step": "Al(CH3)F2* → AlF2* + CH3*", "face": "Al₃Ti(110)", "about": "Part of a network of reactions for the thermal atomic layer deposition of Al3Ti on itself. The slab was cut from the crystal at rev-vdW-DF2's lattice (a = 3.833, c = 8.610 Å), and is 8.1 Å thick, with its lowest 57% of atoms held and Al outermost. In rev-vdW-DF2 it had the lowest surface energy of 23 endings of 9 low-index faces that aren't polar, each in its smallest cell, at chemical potentials midway between those of the film's equilibria with its two neighbouring solids. In rev-vdW-DF2's tests of this slab with Cl, CO and an adatom, a finer k-mesh than the energies' moved an energy of adsorption by up to 0.03 eV (1.9%), a wider cell (where the site was the same) by 0.007 eV (0.5%), and more held layers by 0.07 eV (4.5%), where the percentages are of those energies' mean size.", "method": "Plane-wave PAW DFT in our DFT code. rev-vdW-DF2 made the structures and vibrations, from starts that learned potentials proposed, and r²SCAN+rVV10, optB88-vdW and RPBE are single points on those structures. optB88-vdW is close kin to rev-vdW-DF2, so their agreement shows little, and RPBE has no dispersion, so it binds large fragments too weakly. A star marks what is adsorbed. Each fragment is alone in its cell on a clean face, where a film that grows is crowded and rough. Energies are electronic, with no zero-point energy unless they say so. The slab is Al66Ti18, with its lowest 48 atoms held, in a cell of 1.40 nm² by 25 Å, with a dipole correction. Its k-mesh is 2×2 shifted for structures and 3×3 shifted for energies, which are extrapolated from a Gaussian smearing of 0.2 eV. Each energy had a search for lower electronic states. rev-vdW-DF2's also tested for a magnet, and the other methods have spin only where it found one. Wavenumbers are with the slab held still, so by the reduced mass the stretch of a bond to one of its atoms is too low, by up to about half where that atom is much the lighter. Reactants and products are each at their lowest found, and apart, from runs that aren't among those timed here. Free molecules and solids were relaxed in rev-vdW-DF2 too, in cells and meshes of their own, and each method has one cutoff for them and the slab. Atoms count as bonded within 1.22 times the sum of their covalent radii plus 0.1 Å, and hollows of different stacking aren't told apart.", "search": "The learned potential PET-MAD began 18 scans and 40 guesses with the bonds half made, and refined the lowest, which it also tried at 24 other places. Another learned potential climbed from 32 copies of the lowest tops. DFT tried 3 of the lowest paths, and a lower one may exist. Moves between sites and conformers are taken to be faster than the step. One calculator jumped between all these structures, which is the likely cause of any warning on its trajectory's energy.", "known_errors": ["Against 15 barriers of small molecules on Ru, Rh, Ir and NiAl, derived from measurements (three are those of functionals that match molecular beams, one of them RPBE), the mean absolute error was 0.41 eV (46% of the mean size) in rev-vdW-DF2, 0.50 (55%) in r²SCAN+rVV10, 0.35 (39%) in optB88-vdW and 0.16 (18%) in RPBE. On average rev-vdW-DF2 put the 7 from the gas 0.56 eV (77%) too low, the 5 splittings on the surface 0.29 eV (31%) too low and the 3 recombinations 0.28 eV (22%) too high. In rev-vdW-DF2, 29 differences between them of over 0.2 eV (0.87 on average) were 58% off, and 86% had the right sign. So rev-vdW-DF2 missed our pass mark (0.2 eV and 25%, with differences under 50% off and 85% right in sign). RPBE met it. Trends between faces are barely tested. No measured case had a halogen, a precursor or a large ligand, or was on Mo or a silicide.", "In all 26 whole reactions that were checked against tabulated enthalpies (of metal halides, carbonyls and RuO₄), all four methods put the way from the gaseous precursor to the film too far uphill, by a mean 1.6 to 1.9 eV a molecule (47% to 57% of the mean size). Their spread doesn't show this error, and how it's shared among the steps is unknown.", "A random 162 steps were searched again on PET-MAD alone, about three times as hard and from another seed. In rev-vdW-DF2 its top was over 0.1 eV lower (about 14% of a typical barrier) in 24, and that much higher in 11. Only 10 of the lower ones were converged saddles that lead to the products, and those were at most 0.5 eV lower.", "As a test of the program alone, VASP made r²SCAN+rVV10 single points on the same structures for 1099 steps of smaller fragments without spin. Its barriers differed from our DFT code's by a mean 0.004 eV (0.6% of their mean size), and by at most 0.03."], "outcome": "The top is a saddle that was converged on DFT's forces, with a negative curvature along its mode. DFT relaxations from its two sides gave the structures before and after it. Those could stop at 0.05 eV/Å, so either may be a shelf and no true minimum.", "top_above_the_reactants_eV": {"rev-vdW-DF2": 0.51, "r²SCAN+rVV10": 0.53, "optB88-vdW": 0.53, "RPBE": 0.5, "range": "0.03 eV, 6% of their mean size (0.02 eV without RPBE)"}, "top_above_the_free_molecule_eV": {"rev-vdW-DF2": -1.34, "r²SCAN+rVV10": -1.57, "optB88-vdW": -1.33, "RPBE": -0.69, "range": "0.88 eV, 71% of their mean size (0.24 eV without RPBE)", "signs": "agree"}, "reaction_energy_eV": {"rev-vdW-DF2": 0.58, "r²SCAN+rVV10": 0.68, "optB88-vdW": 0.6, "RPBE": 0.49, "range": "0.19 eV, 32% of their mean size (0.10 eV without RPBE)", "signs": "agree"}, "rates": {"about": "By transition-state theory, at kT/h over the highest in free energy of the top and the two sides, with no tunnelling, diffusion or count of equivalent paths. Where two fragments meet, a constant is per site, and is to be multiplied by both coverages. The adsorbate's atoms vibrate harmonically on a rigid slab, with imaginary modes and those under 50 cm⁻¹ raised to that, which understates the entropy of what is loosely bound.", "°C": [200, 300, 400], "forward": {"rev-vdW-DF2_zero_point_change_to_the_top_eV": -0.01, "rev-vdW-DF2_prefactor_over_the_top_at_300_°C_per_s": "2.7e+12", "log10_rate_constant_per_s": {"rev-vdW-DF2": [7.1, 8.1, 8.7], "r²SCAN+rVV10": [6.6, 7.8, 8.5], "optB88-vdW": [6.9, 7.8, 8.5], "RPBE": [7.2, 8.1, 8.8], "range": [0.6, 0.3, 0.3], "range_without_RPBE": [0.5, 0.3, 0.2]}}, "backward": {"rev-vdW-DF2_zero_point_change_to_the_top_eV": 0.0, "rev-vdW-DF2_prefactor_over_the_top_at_300_°C_per_s": "4.4e+11", "log10_rate_constant_per_s": {"rev-vdW-DF2": [12.4, 12.3, 12.2], "r²SCAN+rVV10": [13.0, 12.9, 12.7], "optB88-vdW": [12.3, 12.2, 12.1], "RPBE": [11.5, 11.5, 11.5], "range": [1.5, 1.4, 1.2], "range_without_RPBE": [0.7, 0.7, 0.6]}}, "from_the_gas": {"about": "Of an ideal gas that is trapped at every collision, and then either leaves or takes this step, on 15 sites a nm².", "collisions_per_site_and_s_at_10_Pa": [9000.0, 8200.0, 7600.0], "log10_chance_per_collision": {"rev-vdW-DF2": [0.0, 0.0, 0.0], "r²SCAN+rVV10": [0.0, 0.0, 0.0], "optB88-vdW": [0.0, 0.0, 0.0], "RPBE": [0.0, 0.0, -0.2], "range": [0.0, 0.0, 0.2], "range_without_RPBE": [0.0, 0.0, 0.0]}}}, "in_rev-vdW-DF2": {"apart": {"Al(CH3)F2*": "Al to 4 Al and 1 Ti; F to 1 Al (×2)", "AlF2*": "Al to 4 Al and 1 Ti; F to 1 Al", "CH3*": "C to 1 Al"}, "along_the_path": {"before": {"eV_against_the_top_on_the_structures_mesh": -0.01, "parting_Al1–C2_Å": 2.23, "bonded": "Al to 4 Al and 1 Ti; C to 1 Al; F to 1 Al"}, "top": {"eV_against_the_top_on_the_structures_mesh": 0.0, "parting_Al1–C2_Å": 2.62, "bonded": "Al to 4 Al and 1 Ti; C to 1 Al; F to 1 Al"}, "after": {"eV_against_the_top_on_the_structures_mesh": 0.0, "parting_Al1–C2_Å": 2.94, "bonded": "Al to 4 Al and 1 Ti; C to 1 Al; F to 1 Al"}}, "at_the_top": {"bonds_to_the_slab_Å": {"Al1–Ti(s)": [2.65], "Al1–Al(s)": [2.77, 2.8, 2.95, 2.99], "C2–Al(s)": [2.06], "F7–Al(s)": [1.92]}, "own_bonds_Å": {"C2–H3": 1.11, "C2–H4": 1.1, "C2–H5": 1.1, "Al1–F6": 1.68, "Al1–F7": 1.85}, "bader_charge_e": -1.3, "bader_charges_e": {"Al1": 1.29, "C2": -0.79, "H3": 0.0, "H4": 0.02, "H5": 0.03, "F6": -0.88, "F7": -0.96}, "work_function_eV": {"clean": 4.3, "with_it": 4.66}, "d_band_centre_of_the_bonded_atoms_when_clean_eV": 1.23, "largest_move_of_a_slab_atom_Å": 0.26, "wavenumbers_cm-1": "37i 84 91 95 116 158 161 216 223 320 418 467 565 632 766 1184 1387 1408 2903 2960 3003", "structure_Å": "Al1 0.00 0.00 1.35; C2 1.35 2.02 2.32; H3 1.77 1.11 2.78; H4 2.08 2.82 2.56; H5 0.41 2.28 2.84; F6 -0.99 0.16 2.70; F7 1.17 -1.34 1.86; Ti(s) -0.12 0.02 -1.30; Al(s) -1.47 -2.12 -0.08; Al(s) 1.31 2.19 0.26; Al(s) 1.33 -2.13 0.12; Al(s) -1.48 2.16 -0.08"}}, "notes": ["No barrier was sought between the gas and its adsorbed state.", "In rev-vdW-DF2, r²SCAN+rVV10, optB88-vdW the top lies below the reactants or the products, so the barrier is only the rise to the higher of those."], "run_times": ["a search for a fragment's poses with the learned potential PET-MAD (91 atoms): 408 s on 16 vCPUs (AMD EPYC).", "a search for a step's saddles with the learned potential PET-MAD (91 atoms): 819 s on 16 vCPUs (AMD EPYC).", "rev-vdW-DF2 search for a saddle and its ends in our DFT code, with the learned potential PET-MAD choosing the steps, 2 runs (91 atoms): 386 to 581 s each on 16 vCPUs (AMD EPYC, Intel Xeon).", "rev-vdW-DF2 relaxation of a slab in our DFT code (84 atoms): 22 s on 16 vCPUs (AMD EPYC).", "rev-vdW-DF2 single point on a slab in our DFT code, with a search for lower electronic states, 3 runs (84 to 91 atoms): 16 to 356 s each on 16 vCPUs (AMD EPYC, Intel Xeon).", "r²SCAN+rVV10 single point on a slab in our DFT code, with a search for lower electronic states, 2 runs (84 to 91 atoms): 87 to 106 s each on 16 vCPUs (AMD EPYC).", "optB88-vdW single point on a slab in our DFT code, with a search for lower electronic states, 2 runs (84 to 91 atoms): 23 to 43 s each on 16 vCPUs (AMD EPYC).", "RPBE single point on a slab in our DFT code, with a search for lower electronic states, 2 runs (84 to 91 atoms): 21 to 62 s each on 16 vCPUs (AMD EPYC, Intel Xeon).", "searches for saddles and their ends with a learned potential, and not DFT (91 atoms): 35 s on one shared H100.", "rev-vdW-DF2 force constants of an adsorbate by finite differences in our DFT code, 2 runs (91 atoms): 364 to 805 s each on 16 vCPUs (Intel Xeon)."]}